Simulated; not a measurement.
{"title": "First ligand exchange, on α-cristobalite SiO₂(101) with 4.9 single silanols per nm²: SiMe₃Cl binds at O–H and loses Cl as HCl, helped by one pyridine from the gas, which leaves bound to the hydrogen halide", "sort": "first ligand exchange", "process": "Steps of this sort occur in an inhibitor's adsorption for area-selective deposition. These molecules and this surface are one of many combinations that were calculated for comparison, and need not be a working process.", "equation": "O–H* + SiMe₃Cl + pyridine → O–SiMe₃* + pyridine·HCl", "notation": "A star marks what is bound to the surface. Me is methyl. Energies from the gas include the helping molecule's own adsorption.", "surface": "α-cristobalite SiO₂(101) with 4.9 single silanols per nm²", "molecules": ["SiMe₃Cl, chlorotrimethylsilane", "pyridine"], "series": [{"series": "on α-cristobalite SiO₂(101) with 4.9 single silanols per nm²: a precursor of Si binds at O–H and loses Cl as HCl, helped by one pyridine from the gas, which leaves bound to the hydrogen halide", "what_changes": "the rest of the precursor", "here": "SiMe₃Cl"}, {"series": "on α-cristobalite SiO₂(101) with 4.9 single silanols per nm²: SiMe₃Cl binds at O–H and loses Cl as HCl, with or without a helper, whose own adsorption counts in energies from the gas", "what_changes": "the helping molecule", "here": "one pyridine from the gas, which leaves bound to the hydrogen halide"}], "method": {"slab": "The slab was cut from the bulk crystal, with two sheets of tetrahedra. Its lowest layers are held at the bulk's places, and their cut bonds are capped with H. Its top was annealed with the learned potential PET-MAD-S 1.6, and r²SCAN+rVV10 then chose among several forms. The cell has r²SCAN+rVV10's own lattice constants. For this record DFT relaxed all but the 40 held atoms of the slab's 112 (Si₃₂H₁₆O₆₄), in a periodic cell of 12.86 by 12.86 Å at 99° (1.63 nm²) that is 27.5 Å high.", "dft": "Plane-wave PAW DFT in our DFT code, with a cutoff of 540 eV (around which the plane waves fade out), the Γ point alone, Gaussian smearing of 0.01 eV and a dipole correction. Each gas is one molecule in a box, at the same cutoff. Structures were converged on r²SCAN+rVV10's own forces, to 0.03 eV/Å unless a doubt says otherwise, by our optimiser, in which a learned potential only chooses the next point. Each energy is then a single point with a search for lower electronic states, magnetic ones included. The values in HSE06-D3(BJ), rev-vdW-DF2, RPBE and ωB97M-V are such single points on r²SCAN+rVV10's structures, and not those methods' own minima or saddles. RPBE has no dispersion term, so can put a state that dispersion binds, as it does a large adsorbed molecule, far too high.", "search": "Paths were searched with the potential PET-MAD (PET-MAD-S 1.6, learned from r²SCAN without spin), with D3(BJ) added. From 2 choices of reacting atoms it relaxed 224 poses with the bonds half made, tried to climb from 32 of them to saddles, and drove the bonds from 20 other starts, and found 44 paths, repeats included. A second learned potential made 158 further searches for saddles and relaxed 200 poses of the adsorbed gas. The path that is given began as the second potential's proposal. 9 of the lowest paths were then tried in DFT. The record gives one that runs downhill from the gas if there is one, and otherwise the lowest, preferring those without side reactions. Each saddle has a negative curvature in DFT, and was followed down on both sides. A lower path, or another reaction altogether, may exist. Any barrier between the gas and the path's start wasn't searched for in DFT.", "clusters": "A value “on a cluster” is the slab's in ωB97M-V, plus the named method's less ωB97M-V's on C8H18ClNOSi2, which is cut from each structure around the reacting atoms, with H on its 3 cut bonds. A gas is its own cluster. Those runs are our DFT code's, all-electron and scalar-relativistic, with the functionals in x2c-TZVPPall with added diffuse functions, and with no counterpoise correction. CCSD(T) is on restricted Hartree–Fock orbitals, with a frozen core and frozen natural orbitals, in x2c-TZVPPall, and MP2 adds the step to x2c-QZVPPall with diffuse functions, without extrapolating. Whatever the cluster leaves out, such as most of a molecule's binding by dispersion, stays the hybrid's. As a test of the cut, the change from r²SCAN+rVV10 to ωB97M-V in the barrier differs by 0.06 eV between cluster and slab, or 6% of that value.", "zero_point_terms": "They are harmonic, from the vibrations of 11 atoms at and around the reacting bonds, with all the others held. Each is for r²SCAN+rVV10's own states, and needn't suit a method whose value is between others. None is given for a value whose free molecule isn't wholly among those atoms. ", "warnings": "The optimiser's points go through the program's interface for dynamics, which can warn of a trajectory's energy whenever the search jumps to an unrelated structure. A real change of electronic state at a given structure shows against its single point, and is then listed as a doubt."}, "known_errors": ["This sort of step missed our check against measurements. Against 4 measured apparent activation energies, of silanes with silica's OH and of water with Al–CH₃, with zero-point terms added, r²SCAN+rVV10 was off by 0.27 eV on average (31% of their mean size), and too low in 2. On the same structures the error was 0.26 eV (30%) in HSE06-D3(BJ), 0.28 eV (33%) in rev-vdW-DF2, 0.48 eV (56%) in RPBE. Of 5 differences over 0.3 eV between those cases, r²SCAN+rVV10 had the right sign in 3, and was off by 0.45 eV (55%) on average. One reference was measured in supercritical CO₂, and one is our slope through two measured rates. No barrier of a metal precursor, or on a nitride, was checked. As a rough test of energies, one molecule's ligand exchanges in r²SCAN+rVV10 released this share of a whole cycle's measured heat, which includes the film's condensation: 72% for Al₂O₃.", "In 97 random steps of this kind, searched with one potential, a second search with twice the tries found a path more than 0.1 eV lower, or one with no barrier, in 16, where barriers averaged 0.9 eV. Three slower ones hadn't ended, and neither search can find a mechanism that wasn't among its routes.", "On our structures, mostly of non-metals, VASP's single points repeated 133 of r²SCAN+rVV10's barriers to 0.008 eV on average (1% of their mean size), and 159 reaction energies to 0.012 eV (1%). A finer k-mesh moved such values by under 0.01 eV on average (under 1%), and by 0.17 eV at most.", "Energies are electronic ones, extrapolated to no smearing, with no zero-point, thermal or entropy terms and no spin–orbit coupling. They hold for this slab and coverage, and the slab's size wasn't varied for this case."], "reacting_bonds": {"site_and_mechanism": "at an OH bonded to one Si, with that group's own hydrogen, with pyridine taking the proton", "bonds_to_form": ["Si113–O105"], "bonds_to_break": ["O105–H109", "Si113–Cl126"], "pairs_that_the_search_drew_together": ["H109–N130", "H109–Cl126"]}, "outcome": "One saddle was found on the path. The path's largest rise is from the path's end to the products apart.", "values": [{"quantity": "barrier", "definition": "The energy of the saddle less that of the adsorbed complex. The path itself starts 0.17 eV above the latter, and no barrier between those two was calculated.", "eV": {"r²SCAN+rVV10": 0.96, "CCSD(T) on a cluster": 1.03, "HSE06-D3(BJ)": 1.09, "rev-vdW-DF2": 0.98, "RPBE": 1.62, "ωB97M-V": 0.98}, "agreement": "The slab's 4 methods with dispersion span 0.13 eV, or 14% of r²SCAN+rVV10's value.", "zero_point_term_to_add_eV": {"r²SCAN+rVV10": 0.0}}, {"quantity": "saddle's energy from the gas", "definition": "The energy of the saddle less that of the reactants apart. It's negative where the saddle lies below the gas's level.", "eV": {"r²SCAN+rVV10": -0.46, "CCSD(T) on a cluster": -0.36, "HSE06-D3(BJ)": -0.46, "rev-vdW-DF2": -0.36, "RPBE": 1.48, "ωB97M-V": -0.42}, "agreement": "The slab's 4 methods with dispersion agree on the sign, and span 0.10 eV, or 22% of r²SCAN+rVV10's value. RPBE, without dispersion, has the opposite sign to r²SCAN+rVV10."}, {"quantity": "reverse barrier", "definition": "The energy of the saddle less that of the path's end.", "eV": {"r²SCAN+rVV10": 1.29, "CCSD(T) on a cluster": 1.28, "HSE06-D3(BJ)": 1.27, "rev-vdW-DF2": 1.17, "RPBE": 1.13, "ωB97M-V": 1.31}, "agreement": "The slab's 4 methods with dispersion span 0.14 eV, or 11% of r²SCAN+rVV10's value.", "zero_point_term_to_add_eV": {"r²SCAN+rVV10": -0.07}}, {"quantity": "largest rise", "definition": "Each method's own largest rise from one state to a later one, between the reactants and the products, among the states that it calculated. In r²SCAN+rVV10 it's from the path's end to the products apart.", "eV": {"r²SCAN+rVV10": 0.99, "CCSD(T) on a cluster": 1.03, "HSE06-D3(BJ)": 1.09, "rev-vdW-DF2": 0.98, "RPBE": 1.62, "ωB97M-V": 1.11}, "agreement": "The slab's 4 methods with dispersion span 0.13 eV, or 13% of r²SCAN+rVV10's value."}, {"quantity": "adsorption energy", "definition": "The energy of the adsorbed complex less that of the reactants apart. It's negative where the gas binds, before it reacts. Only places near the reacting sites were searched.", "eV": {"r²SCAN+rVV10": -1.42, "CCSD(T) on a cluster": -1.39, "HSE06-D3(BJ)": -1.55, "rev-vdW-DF2": -1.34, "RPBE": -0.14, "ωB97M-V": -1.4}, "agreement": "The slab's 4 methods with dispersion agree on the sign, and span 0.21 eV, or 15% of r²SCAN+rVV10's value. RPBE, without dispersion, has the same sign as r²SCAN+rVV10."}, {"quantity": "reaction energy", "definition": "The energy of the products apart less that of the reactants apart. It's negative where the step releases energy. The surface after was relaxed from this path's end, and may not be in its lowest form.", "eV": {"r²SCAN+rVV10": -0.75, "CCSD(T) on a cluster": -0.63, "HSE06-D3(BJ)": -0.79, "rev-vdW-DF2": -0.69, "RPBE": -0.22, "ωB97M-V": -0.61}, "agreement": "The slab's 4 methods with dispersion agree on the sign, and span 0.18 eV, or 24% of r²SCAN+rVV10's value. RPBE, without dispersion, has the same sign as r²SCAN+rVV10."}, {"quantity": "reaction energy to the lowest product found", "definition": "The same equation's energy, to the lowest product of a separate search over sites and conformers, which a learned potential proposed and DFT relaxed. No path to that product was calculated. This case's series take this value. Its route or site, before it relaxed: at an OH bonded to one Si, with that group's own hydrogen, with pyridine taking the proton. In it O98 is bonded to Si74 and Si113; Si113 is bonded to O98, C114, C118 and C122. It's the lower of the two in r²SCAN+rVV10, but in RPBE the product of the plain reaction energy lies lower.", "eV": {"r²SCAN+rVV10": -0.84, "HSE06-D3(BJ)": -0.89, "rev-vdW-DF2": -0.79, "RPBE": -0.19, "ωB97M-V": -0.72}, "agreement": "The slab's 4 methods with dispersion agree on the sign, and span 0.17 eV, or 20% of r²SCAN+rVV10's value. RPBE, without dispersion, has the same sign as r²SCAN+rVV10."}, {"quantity": "reaction energy before anything leaves", "definition": "The energy of the path's end less that of the reactants apart.", "eV": {"r²SCAN+rVV10": -1.75, "CCSD(T) on a cluster": -1.64, "HSE06-D3(BJ)": -1.73, "rev-vdW-DF2": -1.53, "RPBE": 0.35, "ωB97M-V": -1.72}, "agreement": "The slab's 4 methods with dispersion agree on the sign, and span 0.22 eV, or 13% of r²SCAN+rVV10's value. RPBE, without dispersion, has the opposite sign to r²SCAN+rVV10."}, {"quantity": "desorption energy of what leaves", "definition": "The energy of the products apart less that of the path's end. It includes the surface's relaxation afterwards, and no barrier to it was searched for.", "eV": {"r²SCAN+rVV10": 0.99, "CCSD(T) on a cluster": 1.01, "HSE06-D3(BJ)": 0.94, "rev-vdW-DF2": 0.84, "RPBE": -0.57, "ωB97M-V": 1.11}, "agreement": "The slab's 4 methods with dispersion agree on the sign, and span 0.27 eV, or 27% of r²SCAN+rVV10's value. RPBE, without dispersion, has the opposite sign to r²SCAN+rVV10."}], "notes": ["No rate is given, since the barrier or the vibrations that were calculated don't support one."], "states": {"about": "All of these are r²SCAN+rVV10's, unless a key names another method. An atom's number is its place in the cell, and a bonded neighbour is any atom within about 1.3 times the sum of the covalent radii, which at a saddle can be a mere contact. Energies count from the surface before the step, with any arriving gas far away. An imaginary wavenumber is from DFT's curvature along a direction that the optimiser's model gave, so its size is a lower limit. Stiff vibrations are the harmonic ones above 1300 cm⁻¹, of the atoms around the reacting bonds alone. A slab's gap and edges are those of the whole thin slab at its k-points, surface states and underside included, so they aren't the material's own. Where a molecule has no bound empty level, its LUMO is a state of its box. The dipole is the whole cell's, and is positive where its positive end is on top.", "in_order": [{"state": "the surface before the step", "is": "a minimum", "lengths_Å": {"O105–H109": 0.96}, "stiff_vibrations_per_cm": [3799], "bonded_neighbours_Å": {"O105": "H109 0.96, Si81 1.63", "H109": "O105 0.96"}, "bader_charges_e": {"O105": -1.45, "H109": 0.62}, "gap_eV": {"r²SCAN+rVV10": 6.72, "HSE06-D3(BJ)": 7.77}, "band_edges_from_the_vacuum_eV": {"r²SCAN+rVV10": {"highest_filled": -8.31, "lowest_empty": -1.59}, "HSE06-D3(BJ)": {"highest_filled": -9.17, "lowest_empty": -1.4}}, "dipole_e_Å": -0.08}, {"state": "the first arriving gas", "is": "a molecule of SiC₃H₉Cl", "lengths_Å": {"Si113–Cl126": 2.08}, "bonded_neighbours_Å": {"Si113": "C122 1.86, C118 1.86, C114 1.86, Cl126 2.08", "Cl126": "Si113 2.08"}, "bader_charges_e": {"Si113": 2.96, "Cl126": -0.81}, "homo_lumo_gap_eV": {"r²SCAN+rVV10": 7.09, "HSE06-D3(BJ)": 7.36}}, {"state": "the second arriving gas", "is": "a molecule of C₅H₅N", "stiff_vibrations_per_cm": [1339, 1393, 1450], "bonded_neighbours_Å": {"N130": "C129 1.33, C131 1.33"}, "bader_charges_e": {"N130": -1.24}, "homo_lumo_gap_eV": {"r²SCAN+rVV10": 4.56, "HSE06-D3(BJ)": 5.78}}, {"state": "the adsorbed complex", "is": "a minimum off the path, the lowest that was found with the gas whole, which may lie at another site", "energy_eV": -1.42, "lengths_Å": {"Si113–Cl126": 2.11, "N130–H102": 1.63, "Cl126–H109": 2.23}, "stiff_vibrations_per_cm": [1348, 1409, 1459, 3630], "bonded_neighbours_Å": {"H102": "O98 1.02", "H109": "O105 0.97", "Si113": "C114 1.85, C122 1.86, C118 1.86, Cl126 2.11", "Cl126": "Si113 2.11", "N130": "C129 1.34, C131 1.34"}, "bader_charges_e": {"H102": 0.64, "H109": 0.62, "Si113": 2.94, "Cl126": -0.79, "N130": -1.3, "sum over the atoms from the gas": 0.12}, "gap_eV": {"r²SCAN+rVV10": 4.98, "HSE06-D3(BJ)": 5.9}, "dipole_e_Å": 0.45}, {"state": "the path's start", "is": "a minimum", "energy_eV": -1.26, "lengths_Å": {"Si113–O105": 3.79, "O105–H109": 1.02, "Si113–Cl126": 2.1, "H109–N130": 1.62, "H109–Cl126": 3.52}}, {"state": "the saddle", "is": "a saddle", "energy_eV": -0.46, "lengths_Å": {"Si113–O105": 2.15, "O105–H109": 1.52, "Si113–Cl126": 2.22, "H109–N130": 1.09, "H109–Cl126": 3.04}, "angles_deg": {"H109–O105–Si113": 99, "Cl126–Si113–O105": 78}, "imaginary_wavenumber_per_cm": 107, "stiff_vibrations_per_cm": [1363, 1421, 1440, 1679, 2251], "bonded_neighbours_Å": {"O105": "Si81 1.59, Si113 2.15", "H109": "N130 1.09", "Si113": "C118 1.87, C122 1.88, C114 1.91, O105 2.15, Cl126 2.22", "Cl126": "Si113 2.22", "N130": "H109 1.09, C129 1.34, C131 1.34"}, "bader_charges_e": {"O105": -1.59, "H109": 0.56, "Si113": 2.95, "Cl126": -0.78, "N130": -1.36}, "gap_eV": {"r²SCAN+rVV10": 3.22, "HSE06-D3(BJ)": 4.22}, "dipole_e_Å": 0.55}, {"state": "the path's end", "is": "a minimum", "energy_eV": -1.75, "lengths_Å": {"Si113–O105": 1.68, "O105–H109": 2.14, "Si113–Cl126": 3.91, "H109–N130": 1.03, "H109–Cl126": 2.58}, "stiff_vibrations_per_cm": [1356, 1366, 1453, 1600, 3311], "bonded_neighbours_Å": {"O105": "Si81 1.62, Si113 1.68", "H109": "N130 1.03", "Si113": "O105 1.68, C118 1.86, C114 1.86, C122 1.87", "Cl126": "none", "N130": "H109 1.03, C129 1.34, C131 1.34"}, "bader_charges_e": {"O105": -1.68, "H109": 0.52, "Si113": 3.05, "Cl126": -0.78, "N130": -1.32}, "gap_eV": {"r²SCAN+rVV10": 2.61, "HSE06-D3(BJ)": 3.6}, "dipole_e_Å": 0.68}, {"state": "the surface after the step", "is": "a minimum", "lengths_Å": {"Si113–O105": 1.66}, "bonded_neighbours_Å": {"O105": "Si81 1.61, Si113 1.66", "Si113": "O105 1.66, C122 1.86, C114 1.86, C118 1.87"}, "bader_charges_e": {"O105": -1.69, "Si113": 3.05}, "gap_eV": {"r²SCAN+rVV10": 6.19, "HSE06-D3(BJ)": 6.98}, "band_edges_from_the_vacuum_eV": {"r²SCAN+rVV10": {"highest_filled": -7.35, "lowest_empty": -1.16}, "HSE06-D3(BJ)": {"highest_filled": -8.02, "lowest_empty": -1.04}}, "dipole_e_Å": 0.33}, {"state": "the leaving gas", "is": "a molecule of C₅H₆NCl", "lengths_Å": {"H109–N130": 1.39, "H109–Cl126": 1.46}, "stiff_vibrations_per_cm": [1367, 1430, 1500], "bonded_neighbours_Å": {"H109": "Cl126 1.46", "Cl126": "H109 1.46", "N130": "C131 1.33, C129 1.33"}, "bader_charges_e": {"H109": 0.46, "Cl126": -0.63, "N130": -1.29}, "homo_lumo_gap_eV": {"r²SCAN+rVV10": 3.53, "HSE06-D3(BJ)": 4.59}}]}, "structures": {"about": "Positions in Å of the reacting groups and the atoms that hold them, with the vacuum along +z. The slab is periodic in its plane, so two bonded atoms may be printed a cell apart. The minima and saddles are r²SCAN+rVV10's.", "the path's start": "Si81 5.10 12.26 12.80; O105 4.90 11.53 14.22; H109 5.74 11.30 14.76; Si113 3.03 11.66 17.51; C114 1.89 11.43 18.96; H115 0.89 11.15 18.63; H116 2.26 10.65 19.63; H117 1.81 12.35 19.54; C118 2.39 12.94 16.33; H119 2.43 13.93 16.79; H120 3.02 12.93 15.43; H121 1.36 12.71 16.05; C122 4.76 12.05 18.05; H123 5.41 12.21 17.19; H124 4.76 12.96 18.65; H125 5.19 11.25 18.66; Cl126 3.04 9.83 16.49; C127 9.46 10.32 16.86; C128 8.30 9.63 17.17; C129 7.13 9.96 16.51; N130 7.08 10.93 15.59; C131 8.20 11.59 15.29; C132 9.41 11.32 15.90; H133 10.40 10.07 17.35; H134 8.30 8.83 17.90; H135 6.20 9.44 16.70; H136 8.11 12.36 14.53; H137 10.30 11.87 15.61", "the saddle": "Si81 5.14 12.30 12.91; O105 5.03 11.72 14.39; H109 6.26 10.97 14.87; Si113 4.11 12.09 16.30; C114 3.24 11.98 18.00; H115 2.20 11.68 17.90; H116 3.72 11.26 18.66; H117 3.27 12.95 18.49; C118 3.04 13.37 15.45; H119 2.49 13.91 16.23; H120 3.63 14.07 14.86; H121 2.35 12.85 14.79; C122 5.76 12.77 16.88; H123 6.40 13.14 16.09; H124 5.49 13.60 17.54; H125 6.32 12.07 17.50; Cl126 3.59 9.96 15.95; C127 9.47 10.12 16.74; C128 8.32 9.38 16.99; C129 7.17 9.66 16.27; N130 7.18 10.64 15.36; C131 8.28 11.37 15.10; C132 9.45 11.12 15.77; H133 10.38 9.90 17.28; H134 8.30 8.59 17.72; H135 6.24 9.13 16.39; H136 8.17 12.13 14.34; H137 10.33 11.70 15.54", "the path's end": "Si81 5.14 12.35 12.86; O105 5.05 11.95 14.43; H109 5.65 10.02 15.13; Si113 4.88 12.92 15.78; C114 5.07 11.94 17.36; H115 4.48 11.03 17.34; H116 6.11 11.70 17.59; H117 4.70 12.57 18.17; C118 3.18 13.67 15.70; H119 2.89 14.16 16.63; H120 3.21 14.43 14.91; H121 2.46 12.89 15.45; C122 6.16 14.28 15.75; H123 5.98 14.98 14.94; H124 6.11 14.84 16.69; H125 7.18 13.90 15.65; Cl126 3.21 9.38 15.68; C127 8.77 9.37 17.09; C128 7.67 8.53 17.22; C129 6.54 8.78 16.47; N130 6.52 9.82 15.63; C131 7.57 10.64 15.47; C132 8.72 10.44 16.20; H133 9.66 9.19 17.67; H134 7.68 7.69 17.90; H135 5.62 8.21 16.50; H136 7.45 11.44 14.75; H137 9.57 11.09 16.06"}, "run_times": ["search for the step's paths with the learned potential PET-MAD and D3(BJ) (137 atoms): 5,806 s on 16 vCPUs (AMD EPYC).", "first guesses at the step's saddles with the learned potential PET-MAD and D3(BJ) (137 atoms): 359 s on 16 vCPUs (Intel Xeon).", "searches for saddles and their ends with a learned potential, and not DFT, 3 runs (137 atoms): 52 to 178 s each on one shared H100.", "turning groups about their bonds, with no energies: 2 s on 4 vCPUs (AMD EPYC).", "relaxations with a learned potential, and not DFT, 2 runs (124 to 137 atoms): 33 to 57 s each on one shared H100.", "checks of the proposed structures with the learned potential PET-MAD and D3(BJ), 2 runs (137 atoms): 79 to 463 s each on 8 vCPUs (AMD EPYC, Intel Xeon).", "r²SCAN+rVV10 relaxation in our DFT code, with the learned potential PET-MAD choosing the steps, 12 runs (112 to 137 atoms): 40 to 354 s each on 16 vCPUs (AMD EPYC, Intel Xeon).", "r²SCAN+rVV10 single point in our DFT code, with a search for lower electronic states, 15 runs (112 to 137 atoms): 43 to 177 s each on 16 vCPUs (AMD EPYC).", "r²SCAN+rVV10 relaxation of a molecule in our DFT code, with the learned potential PET-MAD choosing the steps, 4 runs (11 to 14 atoms): 17 to 120 s each on 8 vCPUs (AMD EPYC).", "r²SCAN+rVV10 single point of a molecule in our DFT code, with a search for lower electronic states, 3 runs (11 to 14 atoms): 23 to 90 s each on 8 vCPUs (AMD EPYC).", "r²SCAN+rVV10 search for saddles and their ends in our DFT code, with the learned potential PET-MAD choosing the steps (137 atoms): 2,161 s on 16 vCPUs (Intel Xeon).", "search for the lowest product with the learned potential PET-MAD and D3(BJ) (137 atoms): 731 s on 16 vCPUs (AMD EPYC).", "rev-vdW-DF2 single point in our DFT code, with a search for lower electronic states, 2 runs (112 to 124 atoms): 34 to 63 s each on 16 vCPUs (AMD EPYC).", "RPBE single point in our DFT code, with a search for lower electronic states, 2 runs (112 to 124 atoms): 29 to 33 s each on 16 vCPUs (AMD EPYC).", "HSE06-D3(BJ) single point in our DFT code, with a search for lower electronic states, 2 runs (112 to 124 atoms): 13 to 18 s each on one H200.", "ωB97M-V single point in our DFT code, with a search for lower electronic states, 2 runs (112 to 124 atoms): 29 to 33 s each on one H200.", "rev-vdW-DF2 single point of a molecule in our DFT code, with a search for lower electronic states, 3 runs (11 to 14 atoms): 23 to 38 s each on 8 vCPUs (AMD EPYC).", "RPBE single point of a molecule in our DFT code, with a search for lower electronic states, 3 runs (11 to 14 atoms): 12 to 24 s each on 8 vCPUs (AMD EPYC).", "HSE06-D3(BJ) single point of a molecule in our DFT code, with a search for lower electronic states, 3 runs (11 to 14 atoms): 30 to 52 s each on 8 vCPUs (AMD EPYC).", "ωB97M-V single point of a molecule in our DFT code, with a search for lower electronic states, 3 runs (11 to 14 atoms): 70 to 147 s each on 8 vCPUs (AMD EPYC).", "rev-vdW-DF2 single points on 4 structures in our DFT code, with a search for lower electronic states (137 atoms): 426 s on 16 vCPUs (Intel Xeon).", "RPBE single points on 4 structures in our DFT code, with a search for lower electronic states (137 atoms): 173 s on 16 vCPUs (AMD EPYC).", "HSE06-D3(BJ) single points on 4 structures in our DFT code, with a search for lower electronic states (137 atoms): 56 s on one H200.", "ωB97M-V single points on 4 structures in our DFT code, with a search for lower electronic states (137 atoms): 110 s on one H200.", "r²SCAN+rVV10 force constants by finite differences in our DFT code, 5 runs (112 to 137 atoms): 117 to 914 s each on 16 vCPUs (AMD EPYC, Intel Xeon).", "r²SCAN+rVV10 force constants by finite differences in our DFT code, 3 runs (11 to 14 atoms): 93 to 232 s each on 8 vCPUs (AMD EPYC).", "single points of a molecule or a capped cluster in HSE06-D3(BJ), ωB97M-V, r²SCAN+rVV10, in a triple-zeta basis, in our DFT code, 8 runs (6 to 31 atoms): 5 to 66 s each on 8 vCPUs (AMD EPYC, Intel Xeon).", "CCSD(T) of a molecule or a capped cluster in a triple-zeta basis, with MP2 in a quadruple-zeta one, in our DFT code, 3 runs (6 to 14 atoms): 7 to 65 s each on 8 vCPUs (AMD EPYC, Intel Xeon).", "CCSD(T) of a molecule or a capped cluster in a triple-zeta basis, with MP2 in a quadruple-zeta one, in our DFT code, 3 runs (31 atoms): 261 to 504 s each on 32 vCPUs (AMD EPYC).", "CCSD(T) of a molecule or a capped cluster in a triple-zeta basis, with MP2 in a quadruple-zeta one, in our DFT code, 2 runs (13 to 18 atoms): 54 to 57 s each on 16 vCPUs (AMD EPYC)."]}